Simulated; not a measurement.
{"formula": "ScZr4In", "space_group": "Cmmm", "property": "magnetic ground state among collinear orders", "method": {"name": "r²SCAN", "program": "dft", "known_error": "On metals with no moment on V to Ni or in an f shell in our tests, it told rightly whether a magnet has a net moment or is an antiferromagnet in 4 of 7, gave moments to 7 of 18 that have no magnetic order, and made weak magnets' moments several times too large. Its competing phases and elements may have used any of our builds. Put on one zero, their energies agreed within 0.13 meV per atom in nine of ten, but about one magnetic run in fifty ended in another state."}, "notes": ["The moments are spins alone, and a site's is that within a sphere whose radius is about 0.4 of its atom's shortest bond.", "A label such as Zr1 counts that element's sites, in the structure's order.", "The polarisation is averaged over about 0.1 eV."], "caution": "Some of these results are doubtful; see the notes after them.", "structure": {"cell": {"a": 4.451, "b": 14.256, "c": 4.351}, "sites": [["Sc", "2a", 0, 0, 0], ["Zr", "4i", 0, 0.3325, 0], ["Zr", "4j", 0, 0.1721, 0.5], ["In", "2c", 0.5, 0, 0.5]], "relaxed_in": "r²SCAN", "starting_structure": "a calculated one from the Alexandria database"}, "values": {"magnetic_order": "ferromagnetic", "kind_of_order_is_decided_in_this_method": false, "net_moment_μB_per_formula_unit": 0.82, "magnetisation_T": 0.069, "site_moments_μB": {"Sc": 0.22, "Zr1": 0.11, "Zr2": 0.05}, "spin_polarisation_at_fermi_level_percent": 21, "list_of_orders": [{"order": "parallel spins", "energy_meV_per_magnetic_atom": 0}, {"order": "no moments", "energy_meV_per_magnetic_atom": 4.0}]}, "ground_state": {"method": "r²SCAN", "program": "dft", "energy_above_hull_meV_per_atom": 35}, "notes_on_the_results": {"notes": ["By their coarse meshes of k-points, the list's energies can be several meV off.", "The magnetic order is undecided, since the lowest states are too close to rank with confidence. One of them has no moments, and the values are for another. DFT often gives a metal weak moments that the real one lacks, so this one's may not be real.", "This is the lowest state found from seven collinear starts. The list's distances and energies, per magnetic atom, are from rougher runs with fewer k-points, on the structure relaxed from parallel spins. With the two compared states relaxed and with the full k-points, the best other state lies 2.3 meV per magnetic atom higher. The atoms that count as magnetic here are all of the Sc and half of the Zr."]}}